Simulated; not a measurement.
{"formula": "K2CuGeBr5", "space_group": "Cmc2_1", "property": "orbital make-up of the electronic states", "method": {"name": "r²SCAN+rVV10, with Löwdin's projections of the states", "program": "our DFT code", "known_error": "In our tests on 61 crystals, our DFT code and VASP agreed within 0.05 eV on a centre and 1 point on a share nine times in ten, but another choice of orbitals often changes a share by 10 to 60% of itself, and typically moves a centre by 0.1 eV, or by 0.3 for an early metal's d and 0.7 for a metal's p."}, "notes": ["Our DFT code projects the states on free atoms' orbitals, made orthogonal by Löwdin's method, and our own script averages over energy, so counts and shares are approximate.", "A shell's centre is the mean energy of the middle 80% of its filled states, over all its element's atoms, and its marks are the means around their 10% and 90% points. Its count includes its share of the bonds, so a formally empty shell has one too.", "Energies are from the valence-band top, and states are counted down to −12 eV, or −17 for K 3p, Ge 4s, Ge 4p and Br 4p. A shell may have gaps between its marks, so its centre is a mean and needn't be a level. Weight in a distant band can pull a mark far out, and the centre too.", "The shares of the highest filled and the lowest empty state are means over any states that are degenerate with them. Those within 0.3 eV can differ, since a flatter band nearby can outweigh that state.", "The rest of the states lies in shells that aren't named, such as most elements' outer s, or in no orbital, as between the atoms. Most metals' empty p shells aren't projected on, so their neighbours' counts and shares take in part of that weight.", "These states are calculated without spin–orbit coupling, which would split Br 4p.", "The remaining notes are on the crystal's structure and ground state.", "r²SCAN binds monovalent Cu in halides too weakly against divalent Cu and the metal, by 0.3 to 0.5 eV for each Cu atom in our tests against measurement. So it makes the real CuCl, CuBr and CuI unstable, and halides with less Cu too stable.", "r²SCAN+rVV10 puts Cu's and Ag's filled d levels too high, so such a compound's gap is typically 1 to 2 eV too narrow, and can close."], "structure": {"cell": {"a": 4.165, "b": 18.546, "c": 13.309}, "sites": [["K", "4a", 0, 0.1146, 0], ["K", "4a", 0, 0.1267, 0.3761], ["Cu", "4a", 0, 0.4683, 0.2441], ["Ge", "4a", 0, 0.2041, 0.68], ["Br", "4a", 0, 0.0397, 0.6568], ["Br", "4a", 0, 0.2924, 0.0367], ["Br", "4a", 0, 0.3032, 0.326], ["Br", "4a", 0, 0.3458, 0.6868], ["Br", "4a", 0, 0.5014, 0.4158]], "relaxed_in": "r²SCAN+rVV10", "starting_structure": "a calculated one from the Alexandria database"}, "values": {"filled_shells": {"K 3p": {"electrons_per_atom": 6.0, "centre_eV": -13.93, "lower_mark_eV": -14.0, "upper_mark_eV": -13.8}, "Cu 3d": {"electrons_per_atom": 9.9, "centre_eV": -0.94, "lower_mark_eV": -2.7, "upper_mark_eV": -0.3}, "Ge 4s": {"electrons_per_atom": 2.0, "centre_eV": -7.51, "lower_mark_eV": -10.0, "upper_mark_eV": -1.9}, "Ge 4p": {"electrons_per_atom": 1.6, "centre_eV": null, "lower_mark_eV": null, "upper_mark_eV": -3.6}, "Br 4p": {"electrons_per_atom": 5.5, "centre_eV": -3.54, "lower_mark_eV": -4.9, "upper_mark_eV": -2.2}}, "shares_within_0.3_eV_of_the_valence_band_top_percent": {"Cu 3d": 72, "Br 4p": 25, "the rest": 2}, "shares_within_0.3_eV_of_the_conduction_band_bottom_percent": {"Ge 4p": 73, "Br 4p": 13, "the rest": 13}, "shares_of_the_highest_filled_state_percent": {"Cu 3d": 71, "Br 4p": 28, "the rest": 1}, "shares_of_the_lowest_empty_state_percent": {"Ge 4p": 76, "Br 4p": 10, "the rest": 13}}, "ground_state": {"method": "r²SCAN+rVV10", "program": "our DFT code", "energy_above_hull_meV_per_atom": 22, "magnetic_order": "none"}, "notes_on_the_results": {"notes": ["Part of Ge 4p lies far down, among the s bands, which pull its lower mark down to −14.6 eV, and can pull its centre too, which comes out at −5.52 eV, so neither is given as a value.", "The highest energy at which K 3p holds most of the states is −13.71 eV, and the next band begins 4.65 eV above that."]}, "run_times": {"this_property": ["Our DFT code, r²SCAN+rVV10 single point with density of states (18 atoms, 108 k-points, 980-point k-mesh for the density of states): 3.8 min on 16 vCPUs (Intel Xeon)."]}}